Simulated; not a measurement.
{"formula": "Hf4AuC2Sb", "space_group": "P-6m2", "property": "relaxed structure and formation energy", "method": {"name": "r²SCAN", "program": "dft", "known_error": "On alloys and other crystals with few anions or none in our tests, it missed measured formation enthalpies by 0.05 eV per atom and volumes by 1.5% on average. Its competing phases and elements may have used any of our builds. Put on one zero, their energies agreed within 0.13 meV per atom in nine of ten, but about one magnetic run in fifty ended in another state."}, "notes": ["A learned potential took the relaxation's first steps, and DFT finished it. No distortion of lower symmetry was looked for, except any that an order of spins or orbitals brings, so the crystal may be unstable against one.", "The values with spin–orbit coupling rest on a further run, with no atom moved. All the others leave it out.", "The hull is built from a list of measured and predicted phases of these elements, in the same method. Most of those were relaxed by a learned potential and then loosely by DFT, which in a few left the potential's cell as it was.", "In our tests the cohesive energies of 22 transition metals missed by 0.4 eV per atom on average, and a compound carries its elements' errors in proportion.", "The states at the Fermi level are averaged over about 0.1 eV.", "A label such as Hf1 counts that element's sites, in the structure's order.", "Our list of phases has no other structure of this formula, so none was compared."], "values": {"formation_energy_eV_per_atom": -0.799, "energy_above_hull_meV_per_atom": 50, "cohesive_energy_eV_per_atom": 6.63, "band_gap_eV": 0.0, "states_at_fermi_level_per_eV_per_atom": 0.56, "unenhanced_sommerfeld_coefficient_mJ_per_K2_per_mol_of_atoms": 1.33, "density_g_per_cm3": 13.03, "volume_Å3_per_atom": 16.83, "magnetic_order": "none", "formation_energy_with_spin_orbit_eV_per_atom": -0.806, "band_gap_with_spin_orbit_eV": 0.0, "states_at_fermi_level_with_spin_orbit_per_eV_per_atom": 0.54, "dimensions_of_bonding": 3, "is_polar": false, "nearest_neighbours_Å": {"Hf–C": 2.28, "Hf–Au": 2.93, "Hf–Sb": 2.99}, "neighbours": {"Hf1": "3 C at 2.28 Å, 3 Sb at 2.99 Å and 9 Hf (3 at 3.14 and 6 at 3.34 Å)", "Hf2": "3 C at 2.30 Å, 3 Au at 2.93 Å and 9 Hf (3 at 3.14 and 6 at 3.34 Å)", "Au": "6 Hf at 2.93 Å and 6 Au at 3.34 Å [anticuboctahedron]", "C": "6 Hf (3 at 2.28 and 3 at 2.30 Å) [CHf₆ octahedron, angles 86 to 94°]", "Sb": "6 Hf at 2.99 Å and 6 Sb at 3.34 Å [anticuboctahedron]"}, "lowest_mixture_of_other_formulas": [{"formula": "Hf7AuC5", "space_group": "Cmcm", "share_of_atoms": 0.542, "formation_energy_eV_per_atom": -0.975, "structure_is_by_analogy": true}, {"formula": "HfSb", "space_group": "Cmcm", "share_of_atoms": 0.25, "formation_energy_eV_per_atom": -0.624, "structure_is_from": "the Materials Project"}, {"formula": "HfAu2", "space_group": "I4/mmm", "share_of_atoms": 0.125, "formation_energy_eV_per_atom": -0.596, "structure_is_from": "the Materials Project"}, {"formula": "HfC", "space_group": "Fm-3m", "share_of_atoms": 0.083, "formation_energy_eV_per_atom": -1.086, "structure_is_from": "the Materials Project"}], "energy_above_that_mixture_meV_per_atom": 50}, "structure": {"cell": {"a": 3.339, "c": 13.944}, "sites": [["Hf", "2g", 0, 0, 0.3358], ["Hf", "2h", "1/3", "2/3", 0.158], ["Au", "1a", 0, 0, 0], ["C", "2i", "2/3", "1/3", 0.2485], ["Sb", "1d", "1/3", "2/3", 0.5]], "relaxed_in": "r²SCAN", "before_relaxation": {"source": "a calculated one from the Open Quantum Materials Database", "space_group": "P-6m2", "cell": {"a": 3.34, "c": 14.067}, "sites": [["Hf", "2g", 0, 0, 0.3358], ["Hf", "2h", "1/3", "2/3", 0.1596], ["Au", "1a", 0, 0, 0], ["C", "2i", "2/3", "1/3", 0.2488], ["Sb", "1d", "1/3", "2/3", 0.5]]}}, "notes_on_the_results": {"notes": ["Through its 3 C, each Hf shares edges with 3 Hf, and corners with 9 Hf (Hf–C–Hf 93 to 179°). That count leaves out Au and Sb.", "The formation energy is relative to hcp Hf, fcc Au, graphite and rhombohedral Sb.", "No lower state came from starting with parallel or opposed spins."]}, "run_times": {"relaxation_and_ground_state": ["The learned potential PET-MAD, first guess at the structure, which DFT may not use (8 atoms): 16 s on 4 vCPUs (AMD EPYC).", "r²SCAN single point, 10 runs (8 atoms): from 12 s (363 k-points, light settings) to 29 s (900 k-points) on 4 vCPUs (AMD EPYC), summing to 3.4 min.", "r²SCAN single point, 3 runs (16 atoms, spin-polarised, light settings): from 22 s (162 k-points) to 40 s (288 k-points) on 16 vCPUs (AMD EPYC), summing to 86 s.", "r²SCAN relaxation (8 atoms, 363 k-points, 5 steps): 24 s on 4 vCPUs (AMD EPYC).", "r²SCAN single point with band energies (8 atoms, 432 k-points, bands at 150 k-points): 42 s on 4 vCPUs (AMD EPYC).", "r²SCAN single point with density of states (8 atoms, 243 k-points, 1,944-point k-mesh for the density of states): 29 s on 4 vCPUs (AMD EPYC).", "r²SCAN+SOC single point with density of states (8 atoms, 243 k-points, 1,944-point k-mesh for the density of states): 31 s on 16 vCPUs (AMD EPYC).", "Together these used 52 vCPU-minutes."]}}